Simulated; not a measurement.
{"material": "amorphous Al₀.₅Sm₀.₅O₁.₀₉N₀.₂₇ on Si", "family": "amorphous insulators on silicon, germanium and other cubic channels", "design": {"channel": "Si", "host": "Sm", "guest": "Al", "share": 0.5, "nitrogen": 0.2}, "what": "one periodic stack of amorphous Al₀.₅Sm₀.₅O₁.₀₉N₀.₂₇ and Si(001), with two interfaces", "formula": "Al26Sm26N18O67Si88", "method": "A stack is periodic, with two abrupt interfaces on Si(001), and has no native oxide, interlayer, hydrogen or fixed charge. The insulator has just enough extra anions to take the electrons of the faces' cut bonds. The insulator was melted and quenched between the faces by the learned potential PET-MAD, with every mass set to 25 u, under restraints that keep the channel whole, its back bonds free of anions, the anions apart and the film unpolarised. Then r²SCAN relaxed it for up to about eight steps at one k-point, with the channel's inner planes held, and lined up the two sides by the potentials at their atoms. The insulator's edges are medians over 6 cells of the glass alone, which PET-MAD quenched and r²SCAN relaxed. They are from PBE0 with 1/ε∞ of exact exchange, in one snapshot of PET-MAD's zero-point and 300 K vibrations. The channel's edges are HSE06's at r²SCAN's lattice, with the valence edge raised as spin–orbit coupling raises r²SCAN's. The code is our DFT code, but for the channel's lattice and spin–orbit shift and the glass's ε∞, which are VASP's.", "check_against_measurements": {"summary": "This method failed its check, against internal photoemission from one group on 12 channels and photoemission from seven groups on silicon. Between channels, a change in the insulator's conduction edge over the channel's valence edge was 0.68 eV off (root mean square), where 0.5 was allowed and predicting no change gives 0.70. A change of insulator was 0.69 eV off for electrons, against 0.64, and 0.87 for holes, against 0.92. Without silica, both were about twice as far off as predicting no change. Against internal photoemission, the conduction edges of insulators other than silica lay 0.5 eV too low on silicon, on average, and 0.5 eV too high on germanium. Barriers for holes were 0.7 eV too high on average, and Al₂O₃'s and HfO₂'s on silicon 0.9 to 2.3 eV too high. Nine of the alloy channels weren't compared, SiGe among them. The channel's gap, which the barrier for electrons subtracts, is unchecked, as are the density, the permittivity and the bonds.", "properties": {}}, "known_limit": "Where our DFT code holds a lanthanide's 4f shell in the core, it uses pslibrary's PAW files with an added f projector. That projector was set by agreement with VASP, so a repeat in VASP isn't wholly independent.", "caveats": ["The potential feels no long-range field, and it sets where the ions near the interface end up, and so the interface's dipole. Melting eight pairs again in r²SCAN moved their mean barriers by up to 0.7 eV, and the standard errors leave that out.", "A stack has a gap if r²SCAN gives it over 0.3 eV at its one k-point. The others are averaged in, and the mean is unsound if they are the majority.", "The learned potential treated Sm as Y. DFT has Sm with its 4f shell in the core, so the edges leave out any 4f levels.", "By our own rule, a cell is partly crystallised if its cations' strongest Bragg peak is over half a perfect crystal's. Glassy ones have 0.15 to 0.4 of it, and some lie between.", "The hybrid's gaps of these glasses can miss those of real films by about 2 eV either way. Silica's is 9.9 eV against a measured 8.9 (Afanas'ev and Stesmans, 2000)."], "against_photoemission": "This very pair wasn't compared. In the check's Al₂O₃ on Si, the insulator's conduction edge over the channel's valence edge is 1.37 eV below the median of 4 series of measurements (whose values span 0.6 eV), and the barrier for holes is 1.87 eV above the median of 6 series of measurements (whose values span 1.0 eV). In the check's Al₂Hf₂O₇ on Si, the insulator's conduction edge over the channel's valence edge is 0.76 eV below one group's measured value, and the barrier for holes is 1.77 eV above one group's measured value. In the check's AlLaO₃ on Si, the insulator's conduction edge over the channel's valence edge is within 0.1 eV of one group's measured value, and the barrier for holes is 0.36 eV above what follows from that group's gap of the insulator. Nitrogen moves the valence edge, and this design may miss by another amount.", "this_stack": {"electron_barrier_ev": 0.841, "hole_barrier_ev": 2.714, "r2scan_gap_at_one_k_point_ev": 1.068}, "mean_of_all_stacks": {"electron_barrier_ev": 1.303, "hole_barrier_ev": 2.246, "percent_with_a_gap": 70.0}, "partly_crystallised": false, "strongest_bragg_peak_of_the_cations": 0.179, "mean_atom_of_the_channel_faces": {"bonds_to_insulator_anions": 2.0, "bonds_to_insulator_cations": 0.062, "bonds_along_the_face": 0.0, "share_with_under_four_bonds": 0.0}, "largest_force_left_ev_angstrom": 0.044, "quench_ps": 13.8, "structure_from_learned_potential": {"lattice_angstrom": [[10.88, 0.0, 0.0], [0.0, 10.88, 0.0], [0.0, 0.0, 31.07]], "sites_fractional": [["Si", 0.0013, 0.9676, 0.435], ["Si", 0.2586, 0.2872, 0.4393], ["Si", 0.9656, 0.4702, 0.4421], ["Si", 0.2802, 0.763, 0.4388], ["Si", 0.4791, 0.9988, 0.4324], ["Si", 0.7787, 0.2503, 0.4421], ["Si", 0.4778, 0.4659, 0.4425], ["Si", 0.7594, 0.7865, 0.4405], ["Si", 0.1203, 0.3893, 0.3947], ["Si", 0.3609, 0.137, 0.3939], ["Si", 0.1323, 0.8572, 0.3919], ["Si", 0.3847, 0.6169, 0.3957], ["Si", 0.6247, 0.3601, 0.3992], ["Si", 0.887, 0.1205, 0.3943], ["Si", 0.6248, 0.8847, 0.3928], ["Si", 0.8583, 0.6207, 0.3995], ["Si", 0.0038, 0.2532, 0.3509], ["Si", 0.2469, 0.9985, 0.3502], ["Si", 0.9931, 0.7387, 0.352], ["Si", 0.2511, 0.5053, 0.3506], ["Si", 0.5, 0.2485, 0.351], ["Si", 0.7551, 0.0042, 0.35], ["Si", 0.5017, 0.7495, 0.351], ["Si", 0.7417, 0.4947, 0.353], ["Si", 0.125, 0.125, 0.3064], ["Si", 0.375, 0.375, 0.3064], ["Si", 0.125, 0.625, 0.3064], ["Si", 0.375, 0.875, 0.3064], ["Si", 0.625, 0.125, 0.3064], ["Si", 0.875, 0.375, 0.3064], ["Si", 0.625, 0.625, 0.3064], ["Si", 0.875, 0.875, 0.3064], ["Si", 0.0, 0.0, 0.2626], ["Si", 0.25, 0.25, 0.2626], ["Si", 0.0, 0.5, 0.2626], ["Si", 0.25, 0.75, 0.2626], ["Si", 0.5, 0.0, 0.2626], ["Si", 0.75, 0.25, 0.2626], ["Si", 0.5, 0.5, 0.2626], ["Si", 0.75, 0.75, 0.2626], ["Si", 0.125, 0.375, 0.2189], ["Si", 0.375, 0.125, 0.2189], ["Si", 0.125, 0.875, 0.2189], ["Si", 0.375, 0.625, 0.2189], ["Si", 0.625, 0.375, 0.2189], ["Si", 0.875, 0.125, 0.2189], ["Si", 0.625, 0.875, 0.2189], ["Si", 0.875, 0.625, 0.2189], ["Si", 0.0, 0.25, 0.1751], ["Si", 0.25, 0.0, 0.1751], ["Si", 0.0, 0.75, 0.1751], ["Si", 0.25, 0.5, 0.1751], ["Si", 0.5, 0.25, 0.1751], ["Si", 0.75, 0.0, 0.1751], ["Si", 0.5, 0.75, 0.1751], ["Si", 0.75, 0.5, 0.1751], ["Si", 0.125, 0.125, 0.1313], ["Si", 0.375, 0.375, 0.1313], ["Si", 0.125, 0.625, 0.1313], ["Si", 0.375, 0.875, 0.1313], ["Si", 0.625, 0.125, 0.1313], ["Si", 0.875, 0.375, 0.1313], ["Si", 0.625, 0.625, 0.1313], ["Si", 0.875, 0.875, 0.1313], ["Si", 0.0024, 0.9972, 0.0869], ["Si", 0.247, 0.2538, 0.0865], ["Si", 0.9985, 0.5, 0.0869], ["Si", 0.253, 0.7546, 0.0841], ["Si", 0.498, 0.9981, 0.0873], ["Si", 0.7498, 0.2547, 0.0869], ["Si", 0.4947, 0.5048, 0.085], ["Si", 0.7491, 0.7566, 0.089], ["Si", 0.119, 0.3754, 0.0405], ["Si", 0.3683, 0.1207, 0.0446], ["Si", 0.1287, 0.8827, 0.0391], ["Si", 0.3821, 0.6386, 0.0362], ["Si", 0.6202, 0.3777, 0.0421], ["Si", 0.884, 0.131, 0.0454], ["Si", 0.6327, 0.8821, 0.0433], ["Si", 0.878, 0.6387, 0.0466], ["Si", 0.0163, 0.2253, 0.9946], ["Si", 0.2304, 0.0299, 0.9932], ["Si", 0.0209, 0.7349, 0.9981], ["Si", 0.2274, 0.523, 0.0004], ["Si", 0.5195, 0.2146, 0.0034], ["Si", 0.7456, 0.0269, 0.002], ["Si", 0.5451, 0.7505, 0.9913], ["Si", 0.7351, 0.5319, 0.0066], ["O", 0.7606, 0.4229, 0.5595], ["O", 0.7078, 0.638, 0.8923], ["O", 0.4402, 0.8734, 0.5538], ["Al", 0.5185, 0.5402, 0.7667], ["Sm", 0.1891, 0.126, 0.6213], ["O", 0.1228, 0.6269, 0.9874], ["O", 0.325, 0.5102, 0.6713], ["O", 0.7346, 0.6313, 0.673], ["O", 0.7955, 0.5164, 0.822], ["N", 0.827, 0.9777, 0.8623], ["Sm", 0.768, 0.8259, 0.912], ["Al", 0.9442, 0.8918, 0.5078], ["O", 0.6899, 0.7584, 0.4886], ["O", 0.568, 0.478, 0.6278], ["Sm", 0.4353, 0.1506, 0.7011], ["Al", 0.4359, 0.3996, 0.6556], ["Sm", 0.0263, 0.3588, 0.8405], ["N", 0.5759, 0.0649, 0.5966], ["Sm", 0.1422, 0.5181, 0.6384], ["O", 0.6277, 0.0893, 0.6953], ["O", 0.5893, 0.668, 0.7998], ["O", 0.078, 0.9409, 0.6317], ["O", 0.2714, 0.4598, 0.9547], ["O", 0.8491, 0.0443, 0.7509], ["Sm", 0.2914, 0.3339, 0.5346], ["Sm", 0.559, 0.5026, 0.8701], ["Al", 0.6884, 0.0966, 0.6416], ["N", 0.6033, 0.0437, 0.7937], ["O", 0.0284, 0.2271, 0.6577], ["O", 0.7283, 0.253, 0.6359], ["Sm", 0.5017, 0.8602, 0.7831], ["Sm", 0.9711, 0.0315, 0.6907], ["Sm", 0.9023, 0.8583, 0.5989], ["O", 0.184, 0.235, 0.4826], ["Sm", 0.1241, 0.6389, 0.5277], ["Al", 0.7417, 0.63, 0.7838], ["O", 0.8271, 0.4802, 0.971], ["Sm", 0.253, 0.6516, 0.8236], ["O", 0.7829, 0.6724, 0.5951], ["O", 0.1125, 0.7646, 0.7968], ["O", 0.8109, 0.9793, 0.958], ["Al", 0.1803, 0.1193, 0.757], ["O", 0.1971, 0.0514, 0.7033], ["O", 0.7504, 0.1697, 0.4866], ["Sm", 0.9932, 0.1817, 0.5019], ["O", 0.3874, 0.5876, 0.8772], ["O", 0.3597, 0.9814, 0.6428], ["Sm", 0.9702, 0.0682, 0.9108], ["N", 0.273, 0.7377, 0.4934], ["O", 0.9225, 0.2508, 0.9517], ["O", 0.9021, 0.4537, 0.6443], ["O", 0.6811, 0.3494, 0.9119], ["O", 0.4569, 0.2294, 0.9555], ["O", 0.4456, 0.3164, 0.8804], ["O", 0.0057, 0.8443, 0.7099], ["Al", 0.3528, 0.6388, 0.7074], ["O", 0.353, 0.8623, 0.8405], ["Sm", 0.3023, 0.9696, 0.511], ["N", 0.0174, 0.6818, 0.6366], ["Al", 0.9997, 0.3204, 0.7042], ["Al", 0.2238, 0.9707, 0.8433], ["O", 0.5137, 0.3479, 0.7024], ["Sm", 0.4633, 0.2106, 0.8192], ["N", 0.563, 0.7906, 0.6367], ["Al", 0.0566, 0.7666, 0.8992], ["O", 0.6983, 0.5009, 0.7504], ["O", 0.1651, 0.6565, 0.8927], ["N", 0.3453, 0.5712, 0.7636], ["Al", 0.6868, 0.0121, 0.7417], ["O", 0.3196, 0.0916, 0.8656], ["Al", 0.7181, 0.09, 0.8376], ["N", 0.1267, 0.1324, 0.9699], ["O", 0.1064, 0.5032, 0.7948], ["O", 0.0993, 0.9144, 0.878], ["O", 0.3184, 0.1302, 0.56], ["O", 0.8532, 0.9871, 0.5439], ["O", 0.844, 0.3023, 0.7217], ["O", 0.0765, 0.1953, 0.8756], ["Al", 0.8844, 0.2015, 0.7662], ["O", 0.9769, 0.7831, 0.9493], ["O", 0.6357, 0.1251, 0.9881], ["Sm", 0.9543, 0.8864, 0.8101], ["Al", 0.8328, 0.3745, 0.9307], ["Sm", 0.4402, 0.9541, 0.9035], ["Al", 0.3012, 0.9171, 0.6923], ["Al", 0.8453, 0.5846, 0.8708], ["N", 0.0719, 0.9925, 0.486], ["N", 0.8768, 0.8817, 0.4535], ["O", 0.659, 0.8536, 0.7316], ["O", 0.1979, 0.4885, 0.5698], ["O", 0.32, 0.211, 0.7631], ["N", 0.9614, 0.7535, 0.5389], ["Sm", 0.0373, 0.6615, 0.7462], ["Al", 0.8679, 0.6111, 0.6399], ["O", 0.924, 0.7276, 0.8686], ["O", 0.4069, 0.9532, 0.7322], ["N", 0.5476, 0.4004, 0.8049], ["N", 0.3631, 0.2535, 0.6378], ["O", 0.2002, 0.4078, 0.8732], ["Sm", 0.2535, 0.245, 0.9101], ["Al", 0.6224, 0.7504, 0.69], ["O", 0.5492, 0.5389, 0.4802], ["O", 0.3788, 0.8858, 0.4451], ["O", 0.4922, 0.3195, 0.5598], ["O", 0.0855, 0.4601, 0.7053], ["Al", 0.4828, 0.9159, 0.6089], ["Al", 0.4528, 0.1842, 0.5917], ["Sm", 0.2314, 0.406, 0.7522], ["O", 0.4986, 0.0387, 0.4834], ["O", 0.9191, 0.4528, 0.8908], ["Al", 0.2583, 0.5302, 0.9043], ["O", 0.5151, 0.6502, 0.7153], ["O", 0.5776, 0.6001, 0.5601], ["O", 0.3123, 0.9752, 0.9534], ["Al", 0.0983, 0.8025, 0.6648], ["O", 0.1426, 0.015, 0.7975], ["O", 0.0535, 0.2213, 0.567], ["Al", 0.5606, 0.2445, 0.9116], ["Sm", 0.8077, 0.6096, 0.5259], ["Sm", 0.489, 0.7096, 0.5094], ["O", 0.8239, 0.007, 0.643], ["Sm", 0.6613, 0.0362, 0.5266], ["Al", 0.6016, 0.4352, 0.5705], ["Sm", 0.7029, 0.4096, 0.6852], ["O", 0.9967, 0.5423, 0.4879], ["O", 0.8655, 0.7239, 0.7754], ["O", 0.5534, 0.8245, 0.9441], ["N", 0.7981, 0.243, 0.8144], ["Al", 0.6225, 0.6508, 0.6133], ["Sm", 0.8888, 0.3014, 0.6011], ["N", 0.2447, 0.758, 0.6892], ["N", 0.8944, 0.3419, 0.46], ["Al", 0.7144, 0.3848, 0.7971], ["N", 0.3623, 0.38, 0.4652], ["O", 0.5901, 0.1104, 0.8802], ["O", 0.6392, 0.6331, 0.9849], ["N", 0.0533, 0.2326, 0.7541]]}, "structure_after_r2scan": {"lattice_angstrom": [[10.88, 0.0, 0.0], [0.0, 10.88, 0.0], [0.0, 0.0, 31.07]], "sites_fractional": [["Si", 0.9972, 0.9675, 0.4333], ["Si", 0.2669, 0.2851, 0.4365], ["Si", 0.9687, 0.4718, 0.4417], ["Si", 0.2719, 0.7589, 0.4366], ["Si", 0.4739, 0.9931, 0.4286], ["Si", 0.7746, 0.2519, 0.4402], ["Si", 0.4915, 0.4614, 0.4399], ["Si", 0.7539, 0.7915, 0.4399], ["Si", 0.1217, 0.3881, 0.3947], ["Si", 0.3608, 0.1348, 0.3911], ["Si", 0.1277, 0.8569, 0.3904], ["Si", 0.3867, 0.6153, 0.3963], ["Si", 0.6264, 0.356, 0.3957], ["Si", 0.8889, 0.1241, 0.394], ["Si", 0.6245, 0.8846, 0.3905], ["Si", 0.858, 0.6225, 0.4007], ["Si", 0.005, 0.2542, 0.3501], ["Si", 0.2448, 0.9968, 0.3491], ["Si", 0.9899, 0.7378, 0.3512], ["Si", 0.2521, 0.5043, 0.3505], ["Si", 0.4992, 0.2467, 0.3489], ["Si", 0.7569, 0.0061, 0.3495], ["Si", 0.4999, 0.7486, 0.3503], ["Si", 0.7441, 0.4958, 0.3524], ["Si", 0.125, 0.125, 0.3064], ["Si", 0.375, 0.375, 0.3064], ["Si", 0.125, 0.625, 0.3064], ["Si", 0.375, 0.875, 0.3064], ["Si", 0.625, 0.125, 0.3064], ["Si", 0.875, 0.375, 0.3064], ["Si", 0.625, 0.625, 0.3064], ["Si", 0.875, 0.875, 0.3064], ["Si", 0.0, 0.0, 0.2626], ["Si", 0.25, 0.25, 0.2626], ["Si", 0.0, 0.5, 0.2626], ["Si", 0.25, 0.75, 0.2626], ["Si", 0.5, 0.0, 0.2626], ["Si", 0.75, 0.25, 0.2626], ["Si", 0.5, 0.5, 0.2626], ["Si", 0.75, 0.75, 0.2626], ["Si", 0.125, 0.375, 0.2189], ["Si", 0.375, 0.125, 0.2189], ["Si", 0.125, 0.875, 0.2189], ["Si", 0.375, 0.625, 0.2189], ["Si", 0.625, 0.375, 0.2189], ["Si", 0.875, 0.125, 0.2189], ["Si", 0.625, 0.875, 0.2189], ["Si", 0.875, 0.625, 0.2189], ["Si", 0.0, 0.25, 0.1751], ["Si", 0.25, 0.0, 0.1751], ["Si", 0.0, 0.75, 0.1751], ["Si", 0.25, 0.5, 0.1751], ["Si", 0.5, 0.25, 0.1751], ["Si", 0.75, 0.0, 0.1751], ["Si", 0.5, 0.75, 0.1751], ["Si", 0.75, 0.5, 0.1751], ["Si", 0.125, 0.125, 0.1313], ["Si", 0.375, 0.375, 0.1313], ["Si", 0.125, 0.625, 0.1313], ["Si", 0.375, 0.875, 0.1313], ["Si", 0.625, 0.125, 0.1313], ["Si", 0.875, 0.375, 0.1313], ["Si", 0.625, 0.625, 0.1313], ["Si", 0.875, 0.875, 0.1313], ["Si", 0.0034, 0.9958, 0.0878], ["Si", 0.247, 0.2528, 0.0871], ["Si", 0.9994, 0.4994, 0.0877], ["Si", 0.2538, 0.7519, 0.0849], ["Si", 0.4974, 0.9981, 0.0885], ["Si", 0.7495, 0.2539, 0.0879], ["Si", 0.4965, 0.5025, 0.0857], ["Si", 0.7502, 0.7543, 0.0895], ["Si", 0.117, 0.3727, 0.0416], ["Si", 0.3684, 0.1194, 0.0456], ["Si", 0.129, 0.8792, 0.0403], ["Si", 0.381, 0.6322, 0.0376], ["Si", 0.6212, 0.3751, 0.0427], ["Si", 0.8817, 0.128, 0.0476], ["Si", 0.6281, 0.8778, 0.0455], ["Si", 0.8789, 0.6357, 0.047], ["Si", 0.0144, 0.2207, 0.9977], ["Si", 0.2312, 0.026, 0.9958], ["Si", 0.0229, 0.7312, 0.9994], ["Si", 0.2263, 0.5181, 0.0017], ["Si", 0.5206, 0.2122, 0.0048], ["Si", 0.742, 0.0214, 0.0061], ["Si", 0.5425, 0.7412, 0.9953], ["Si", 0.7382, 0.5265, 0.0074], ["O", 0.7585, 0.3965, 0.5576], ["O", 0.7057, 0.619, 0.893], ["O", 0.4433, 0.8567, 0.552], ["Al", 0.518, 0.5167, 0.7624], ["Sm", 0.1901, 0.1065, 0.618], ["O", 0.1234, 0.6234, 0.9877], ["O", 0.3129, 0.4877, 0.671], ["O", 0.7603, 0.6198, 0.6747], ["O", 0.79, 0.4954, 0.8234], ["N", 0.819, 0.96, 0.8658], ["Sm", 0.7627, 0.8065, 0.9177], ["Al", 0.9386, 0.8942, 0.5063], ["O", 0.6779, 0.7711, 0.487], ["O", 0.5607, 0.4705, 0.626], ["Sm", 0.4366, 0.1316, 0.6997], ["Al", 0.4328, 0.3872, 0.6547], ["Sm", 0.0244, 0.3377, 0.839], ["N", 0.5753, 0.0454, 0.596], ["Sm", 0.1291, 0.4621, 0.6316], ["O", 0.6347, 0.0676, 0.6953], ["O", 0.5847, 0.6419, 0.7984], ["O", 0.0781, 0.9156, 0.6256], ["O", 0.2707, 0.4522, 0.9567], ["O", 0.8478, 0.0174, 0.7515], ["Sm", 0.2971, 0.3236, 0.5324], ["Sm", 0.5558, 0.4861, 0.8688], ["Al", 0.6813, 0.0876, 0.6407], ["N", 0.6026, 0.0177, 0.7939], ["O", 0.0381, 0.2205, 0.6562], ["O", 0.6923, 0.2476, 0.6337], ["Sm", 0.4926, 0.8329, 0.782], ["Sm", 0.973, 0.0106, 0.6893], ["Sm", 0.8817, 0.8423, 0.597], ["O", 0.1928, 0.2229, 0.4784], ["Sm", 0.1163, 0.6441, 0.5338], ["Al", 0.7382, 0.6087, 0.7849], ["O", 0.8239, 0.4761, 0.9697], ["Sm", 0.2455, 0.6303, 0.822], ["O", 0.7738, 0.6393, 0.5913], ["O", 0.106, 0.7469, 0.7921], ["O", 0.8062, 0.9686, 0.9628], ["Al", 0.1759, 0.0992, 0.7555], ["O", 0.1923, 0.0295, 0.7016], ["O", 0.7449, 0.1679, 0.4835], ["Sm", 0.9913, 0.1837, 0.4996], ["O", 0.3841, 0.5767, 0.879], ["O", 0.3618, 0.9615, 0.6413], ["Sm", 0.9684, 0.0475, 0.9161], ["N", 0.2594, 0.7401, 0.4912], ["O", 0.9231, 0.2431, 0.9545], ["O", 0.8961, 0.427, 0.6397], ["O", 0.6859, 0.3274, 0.9121], ["O", 0.4596, 0.2251, 0.9567], ["O", 0.4477, 0.2988, 0.8805], ["O", 0.9892, 0.8089, 0.6961], ["Al", 0.3532, 0.6232, 0.7028], ["O", 0.3444, 0.8462, 0.8393], ["Sm", 0.2924, 0.9666, 0.5063], ["N", 0.0255, 0.6477, 0.6235], ["Al", 0.9959, 0.2993, 0.7045], ["Al", 0.2181, 0.9557, 0.8424], ["O", 0.5027, 0.3445, 0.7041], ["Sm", 0.4593, 0.1872, 0.8185], ["N", 0.5777, 0.776, 0.633], ["Al", 0.0535, 0.7508, 0.9], ["O", 0.7018, 0.4805, 0.7512], ["O", 0.1608, 0.6412, 0.8945], ["N", 0.3495, 0.5639, 0.76], ["Al", 0.6858, 0.9865, 0.7421], ["O", 0.3125, 0.0763, 0.8639], ["Al", 0.7135, 0.0691, 0.8386], ["N", 0.125, 0.1276, 0.9748], ["O", 0.1126, 0.4813, 0.7925], ["O", 0.0966, 0.8952, 0.8767], ["O", 0.324, 0.1146, 0.5592], ["O", 0.8602, 0.9978, 0.543], ["O", 0.8392, 0.2731, 0.7182], ["O", 0.0743, 0.1752, 0.8772], ["Al", 0.8777, 0.1778, 0.7645], ["O", 0.9786, 0.7812, 0.9502], ["O", 0.6359, 0.1211, 0.9902], ["Sm", 0.9465, 0.8711, 0.8116], ["Al", 0.8328, 0.3623, 0.9323], ["Sm", 0.4361, 0.9348, 0.9029], ["Al", 0.2966, 0.8972, 0.6897], ["Al", 0.8429, 0.566, 0.8717], ["N", 0.0692, 0.9894, 0.4838], ["N", 0.8676, 0.8913, 0.4522], ["O", 0.6583, 0.8314, 0.7292], ["O", 0.2157, 0.4822, 0.5668], ["O", 0.3145, 0.1885, 0.7609], ["N", 0.9364, 0.7518, 0.535], ["Sm", 0.0242, 0.6406, 0.741], ["Al", 0.8708, 0.5858, 0.6335], ["O", 0.9225, 0.7078, 0.8698], ["O", 0.4018, 0.9325, 0.7299], ["N", 0.5411, 0.3795, 0.8013], ["N", 0.3659, 0.24, 0.6361], ["O", 0.1995, 0.395, 0.8745], ["Sm", 0.2541, 0.2295, 0.9135], ["Al", 0.6338, 0.7275, 0.6868], ["O", 0.5807, 0.5291, 0.475], ["O", 0.3769, 0.8774, 0.4411], ["O", 0.4981, 0.2974, 0.5582], ["O", 0.072, 0.4425, 0.7053], ["Al", 0.4856, 0.8984, 0.6066], ["Al", 0.4565, 0.1677, 0.5907], ["Sm", 0.2411, 0.3908, 0.746], ["O", 0.4899, 0.038, 0.479], ["O", 0.9182, 0.4358, 0.8914], ["Al", 0.2557, 0.5178, 0.9058], ["O", 0.5206, 0.6236, 0.7084], ["O", 0.5672, 0.5742, 0.5553], ["O", 0.3066, 0.9776, 0.9533], ["Al", 0.0991, 0.7705, 0.6548], ["O", 0.1386, 0.9961, 0.7961], ["O", 0.0679, 0.2257, 0.5657], ["Al", 0.562, 0.2281, 0.9123], ["Sm", 0.7911, 0.5774, 0.5163], ["Sm", 0.4789, 0.6973, 0.5037], ["O", 0.8348, 0.0367, 0.6352], ["Sm", 0.6573, 0.0184, 0.5213], ["Al", 0.6029, 0.4124, 0.5707], ["Sm", 0.7023, 0.4036, 0.6835], ["O", 0.0074, 0.532, 0.4888], ["O", 0.8566, 0.7074, 0.7763], ["O", 0.546, 0.81, 0.9474], ["N", 0.7916, 0.2211, 0.8125], ["Al", 0.6125, 0.6336, 0.6061], ["Sm", 0.8762, 0.255, 0.6011], ["N", 0.2419, 0.74, 0.6849], ["N", 0.8804, 0.3538, 0.4593], ["Al", 0.7093, 0.3636, 0.7966], ["N", 0.3721, 0.3786, 0.4619], ["O", 0.5857, 0.093, 0.8804], ["O", 0.6442, 0.6312, 0.9868], ["N", 0.0456, 0.2062, 0.7524]]}, "definitions": "The barrier for holes is the channel's valence edge less the insulator's, and that for electrons is the insulator's conduction edge less the channel's. By our own rule, the glass's valence edge passes over one filled level for every 20 anions, which in oxides usually puts it 0.2 to 0.7 eV under the highest, and with nitrogen can put it further. Its conduction edge passes over up to as many empty levels that are spread over fewer than ten atoms.", "run_times": ["r²SCAN and HSE06 on the channel's crystal in our DFT code (8 atoms): 26 s on 16 vCPUs (Intel Xeon).", "melt, quench and vibrations of the glass with PET-MAD, 6 runs (109 atoms): 2,143 to 3,160 s each on 4 vCPUs (AMD EPYC).", "r²SCAN relaxation of the glass in our DFT code, 6 runs (109 atoms): 194 to 460 s each on 16 vCPUs (AMD EPYC, Intel Xeon).", "levels of the glass in our DFT code, once with HSE06 and twice with dielectric-dependent PBE0, 6 runs (109 atoms): 229 to 489 s each on 16 vCPUs (AMD EPYC, Intel Xeon).", "melt and quench of the insulator on the channel with PET-MAD, 10 runs (225 atoms): 534 to 1,779 s each on 16 vCPUs (AMD EPYC, Intel Xeon).", "r²SCAN relaxation of the stack in our DFT code, 10 runs (225 atoms): 132 to 338 s each on 16 vCPUs (AMD EPYC, Intel Xeon)."]}